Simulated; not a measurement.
{"material": "amorphous Sn₇₄Hf₂₆ oxide", "family": "amorphous oxide semiconductors", "design": {"base": "Sn", "second": "Hf", "second_percent": 26, "third": null, "third_percent": 0, "fourth": null, "fourth_percent": 0}, "nominal_atomic_percent": {"Hf": 8.67, "O": 66.67, "Sn": 24.67}, "method": "One cell of this glass, which learned potentials quenched from the melt and DFT then relaxed. One cell's values scatter about the glass's. Springs kept the hot anions from pairing. So fast a quench leaves more disorder than a real glass has, and the composition may really crystallise or unmix. VASP then calculated the cells in r²SCAN+rVV10 at one k-point, without spin. A learned potential proposes how the ions follow a strain or a field, and directions in which it slides are pinned. That can leave one cell's modulus a fifth too high. The moduli are Voigt's averages, an upper bound. Neighbours are counted within 1.32 times the cation's usual distance to its three nearest anions, and their means are over the cations. The mean bond length averages each kind of bond's median. The formation energy is from the elements' crystals and molecules, with no correction. The electrons' responses are plain r²SCAN's. The spectrum is of independent electrons on a finer mesh, with the empty bands raised by HSE06's shift. Tauc's line is fitted where α is 30,000 to 200,000 per cm, and no gap is given where it ends well below the cells' lowest transitions. The index is at 633 nm, from ε∞ in a finite field, with that spectrum's dispersion.", "check_against_measurements": {"summary": "Against measurements on dense films and bulk glasses of oxides and oxynitrides, this method's mean error, and its root-mean-square error in a change, were: density 1% low and 5% (45 cases); Young's modulus 18% low and 21% (29 cases); index 1% high and 3% (34 cases); dielectric constant κ 3% low and 37% (76 cases); Tauc gap 13% low and 23% (31 cases, and 1 with no value). Over amorphous materials of all sorts, they were 1% high and 2% for 50 bond lengths, and 1% high and 13% for 53 coordination numbers. No formation energy or thermal conductivity was compared.", "properties": {"density": {"bar": "met", "least_change_taken_as_resolved": "12%"}, "Young's modulus": {"bar": "missed, with an error in a change of 21% (23% among films), against a bar of 11% and 64% for predicting no change", "least_change_taken_as_resolved": "26%"}, "refractive index": {"bar": "missed, with an error in a change of 4.1% among films, against a bar of 3.5% and 19% for predicting no change", "least_change_taken_as_resolved": "7%"}, "dielectric constant κ": {"bar": "missed, with an error in a change of 37% (45% among films), against a bar of 15% and 90% for predicting no change", "least_change_taken_as_resolved": "57%"}, "mean bond length": {"bar": "missed, with an error in a change of 2.7% among films, against a bar of 2% and 22% for predicting no change", "least_change_taken_as_resolved": "4%"}, "mean coordination number": {"bar": "missed, with an error in a change of 13% (15% among films), against a bar of 10% and 69% for predicting no change", "least_change_taken_as_resolved": "17%"}}}, "atoms_in_the_cell": {"Hf": 9, "O": 68, "Sn": 25}, "density_g_per_cm3": 7.154, "youngs_modulus_gpa": 131.042, "mean_coordination": 6.059, "mean_bond_length_angstrom": 2.078, "formation_energy_ev_per_atom": -2.244, "static_dielectric_constant": 13.063, "tauc_gap_ev": 3.142, "bulk_modulus_gpa": 109.877, "shear_modulus_gpa": 50.353, "hse06_gap_between_levels_at_gamma_ev": 2.972, "failures": [], "structure_from_the_learned_potential": {"cubic_cell_side_angstrom": 10.952, "positions_angstrom": {"Hf": [[4.329, 1.161, 9.04], [4.845, 8.557, 7.871], [4.721, 8.361, 3.711], [9.118, 6.817, 10.9], [9.047, 4.801, 2.443], [6.208, 3.199, 3.726], [3.985, 5.067, 8.998], [0.8, 4.926, 10.721], [6.574, 1.675, 0.612]], "O": [[5.042, 6.175, 4.372], [4.92, 5.914, 10.737], [0.259, 0.715, 4.193], [7.335, 3.403, 1.932], [8.506, 8.692, 0.669], [9.787, 2.854, 2.677], [7.344, 5.615, 6.92], [0.412, 9.998, 9.5], [5.49, 10.201, 4.5], [7.05, 10.714, 0.813], [6.351, 0.727, 9.595], [5.736, 8.652, 9.86], [0.912, 10.064, 6.516], [8.225, 10.31, 4.058], [8.72, 10.92, 6.472], [8.23, 7.85, 6.049], [2.817, 1.543, 2.571], [1.43, 6.044, 6.171], [2.949, 4.157, 0.433], [9.675, 4.66, 0.443], [3.584, 9.871, 2.661], [8.523, 5.558, 9.276], [2.672, 0.05, 4.696], [1.363, 5.907, 1.582], [7.561, 6.031, 1.25], [2.936, 7.817, 10.453], [6.155, 3.802, 5.748], [2.484, 4.789, 3.983], [4.635, 3.232, 8.661], [10.56, 8.112, 7.501], [2.021, 4.666, 8.994], [2.666, 8.202, 7.565], [5.849, 1.472, 2.547], [0.979, 8.914, 2.061], [1.047, 0.536, 1.058], [3.728, 10.172, 8.866], [4.959, 4.288, 2.313], [3.894, 7.06, 2.158], [5.549, 1.234, 7.195], [10.718, 3.646, 9.225], [1.426, 3.153, 6.204], [6.575, 9.805, 7.58], [4.476, 2.37, 4.596], [6.732, 3.498, 10.347], [8.783, 10.822, 9.074], [9.835, 2.969, 5.33], [7.575, 2.057, 4.704], [9.796, 5.163, 6.682], [10.628, 5.33, 3.697], [9.659, 6.796, 1.984], [0.018, 8.071, 4.545], [5.497, 8.131, 5.962], [3.772, 4.688, 6.844], [2.358, 1.74, 9.677], [9.303, 0.308, 2.172], [7.735, 4.927, 4.142], [8.461, 8.01, 9.229], [0.029, 6.695, 10.257], [2.992, 1.648, 7.251], [4.521, 1.615, 0.127], [5.78, 8.716, 1.844], [6.919, 8.087, 3.851], [8.733, 1.951, 10.825], [0.175, 1.253, 7.54], [0.73, 3.045, 0.708], [4.792, 6.667, 8.199], [2.936, 7.831, 4.825], [8.13, 2.746, 7.893]], "Sn": [[7.501, 9.616, 10.069], [1.186, 8.095, 6.104], [4.565, 2.863, 6.544], [2.041, 9.063, 9.274], [4.333, 0.62, 3.586], [10.291, 10.243, 7.812], [4.66, 7.872, 0.448], [7.184, 9.536, 5.599], [6.189, 4.774, 0.807], [8.748, 3.627, 9.694], [0.412, 7.205, 2.843], [1.601, 10.602, 2.833], [1.41, 1.003, 5.893], [10.288, 1.653, 1.098], [3.152, 5.191, 2.166], [7.708, 9.478, 2.313], [2.542, 2.096, 0.695], [8.951, 6.796, 7.645], [3.319, 5.919, 5.394], [8.186, 3.838, 6.143], [1.31, 2.789, 8.279], [9.27, 1.285, 4.013], [7.413, 0.827, 7.835], [0.268, 4.543, 5.381], [6.84, 6.522, 5.212]]}}, "structure_relaxed_by_dft": {"cubic_cell_side_angstrom": 10.954, "positions_angstrom": {"Hf": [[4.328, 1.159, 9.039], [4.822, 8.572, 7.867], [4.718, 8.347, 3.718], [9.132, 6.829, 10.897], [9.045, 4.796, 2.435], [6.213, 3.21, 3.726], [4.005, 5.046, 9.005], [0.817, 4.935, 10.732], [6.58, 1.684, 0.613]], "O": [[5.036, 6.157, 4.406], [4.936, 5.925, 10.719], [0.264, 0.72, 4.197], [7.346, 3.416, 1.928], [8.509, 8.697, 0.652], [9.787, 2.843, 2.673], [7.332, 5.631, 6.92], [0.415, 10.037, 9.488], [5.505, 10.201, 4.478], [7.068, 10.724, 0.799], [6.355, 0.735, 9.595], [5.735, 8.645, 9.849], [0.889, 10.067, 6.479], [8.229, 10.287, 4.054], [8.721, 10.941, 6.457], [8.226, 7.866, 6.042], [2.82, 1.547, 2.575], [1.422, 6.04, 6.203], [2.958, 4.175, 0.445], [9.693, 4.679, 0.44], [3.577, 9.86, 2.669], [8.534, 5.566, 9.276], [2.692, 0.061, 4.713], [1.371, 5.913, 1.597], [7.563, 6.037, 1.227], [2.913, 7.841, 10.523], [6.173, 3.778, 5.759], [2.48, 4.795, 4.015], [4.661, 3.216, 8.663], [10.546, 8.125, 7.499], [2.039, 4.648, 9.013], [2.645, 8.241, 7.567], [5.853, 1.487, 2.539], [0.942, 8.93, 2.093], [1.061, 0.527, 1.055], [3.727, 10.167, 8.891], [4.968, 4.295, 2.319], [3.936, 7.044, 2.164], [5.549, 1.211, 7.186], [10.725, 3.649, 9.234], [1.425, 3.148, 6.207], [6.579, 9.797, 7.59], [4.484, 2.38, 4.586], [6.734, 3.494, 10.346], [8.789, 10.825, 9.066], [9.831, 2.966, 5.34], [7.577, 2.042, 4.673], [9.794, 5.174, 6.674], [10.625, 5.308, 3.686], [9.647, 6.802, 1.988], [10.931, 8.022, 4.573], [5.488, 8.149, 5.951], [3.783, 4.661, 6.862], [2.37, 1.744, 9.676], [9.313, 0.292, 2.172], [7.736, 4.927, 4.142], [8.453, 8.013, 9.228], [0.054, 6.707, 10.254], [3.0, 1.633, 7.256], [4.522, 1.615, 0.126], [5.772, 8.754, 1.842], [6.904, 8.055, 3.823], [8.74, 1.955, 10.828], [0.17, 1.253, 7.545], [0.739, 3.042, 0.707], [4.721, 6.68, 8.177], [2.923, 7.821, 4.814], [8.135, 2.752, 7.895]], "Sn": [[7.495, 9.623, 10.051], [1.178, 8.093, 6.105], [4.573, 2.844, 6.541], [2.031, 9.061, 9.305], [4.342, 0.62, 3.579], [10.289, 10.246, 7.798], [4.673, 7.874, 0.447], [7.177, 9.548, 5.603], [6.186, 4.777, 0.8], [8.753, 3.633, 9.696], [0.397, 7.205, 2.854], [1.608, 10.61, 2.84], [1.416, 1.0, 5.899], [10.297, 1.643, 1.096], [3.155, 5.19, 2.197], [7.709, 9.479, 2.3], [2.55, 2.102, 0.696], [8.946, 6.804, 7.641], [3.317, 5.919, 5.438], [8.191, 3.849, 6.148], [1.305, 2.784, 8.284], [9.278, 1.276, 4.011], [7.417, 0.834, 7.832], [0.27, 4.541, 5.379], [6.845, 6.533, 5.202]]}}, "run_times": ["melt and quench on the learned potential PET-MAD-S 1.6 (with VASP's single points, to correct its pressure), 6 runs (99 to 102 atoms): 2,201 to 5,829 s each on 16 vCPUs (AMD EPYC, Intel Xeon).", "r²SCAN+rVV10 relaxation in VASP, 6 runs (99 to 102 atoms): 496 to 2,157 s each on 16 vCPUs (AMD EPYC, Intel Xeon).", "r²SCAN response to a field in VASP, 4 runs (99 to 102 atoms): 1,207 to 2,311 s each on 16 vCPUs (AMD EPYC, Intel Xeon).", "r²SCAN+rVV10 force constants in VASP, 4 runs (99 to 102 atoms): 431 to 1,086 s each on 16 vCPUs (AMD EPYC).", "r²SCAN+rVV10 elastic constants in VASP, 5 runs (99 to 102 atoms): 1,103 to 1,270 s each on 16 vCPUs (AMD EPYC, Intel Xeon).", "HSE06 levels in VASP, 4 runs (99 to 102 atoms): 248 to 405 s each on 16 vCPUs (AMD EPYC, Intel Xeon).", "r²SCAN optical spectrum in VASP, 4 runs (99 to 102 atoms): 1,316 to 2,142 s each on 16 vCPUs (AMD EPYC, Intel Xeon).", "r²SCAN+rVV10 elastic constants in VASP, with no result: 1,232 s on 16 vCPUs (AMD EPYC)."]}